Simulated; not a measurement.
{"formula": "LaYAg2Sb4", "space_group": "P4mm", "property": "relaxed structure and formation energy", "method": {"name": "r²SCAN+rVV10", "program": "dft"}, "notes": ["A learned potential took the relaxation's first steps, and DFT finished it. No distortion of lower symmetry was looked for, except any that an order of spins or orbitals brings, so the crystal may be unstable against one.", "The values with spin–orbit coupling rest on a further run, with no atom moved. All the others leave it out.", "The hull is built from a list of measured and predicted phases of these elements, in the same method. Most of those were relaxed by a learned potential and then loosely by DFT, which in a few left the potential's cell as it was.", "In our tests the cohesive energies of 22 transition metals missed by 0.4 eV per atom on average, and a compound carries its elements' errors in proportion.", "The states at the Fermi level are averaged over about 0.1 eV.", "A label such as Sb1 counts that element's sites, in the structure's order.", "Our list of phases has no other structure of this formula, so none was compared."], "values": {"formation_energy_eV_per_atom": -0.786, "energy_above_hull_meV_per_atom": 5, "cohesive_energy_eV_per_atom": 4.05, "band_gap_eV": 0.0, "states_at_fermi_level_per_eV_per_atom": 0.21, "unenhanced_sommerfeld_coefficient_mJ_per_K2_per_mol_of_atoms": 0.49, "density_g_per_cm3": 7.63, "volume_Å3_per_atom": 25.31, "magnetic_order": "none", "formation_energy_with_spin_orbit_eV_per_atom": -0.788, "band_gap_with_spin_orbit_eV": 0.0, "states_at_fermi_level_with_spin_orbit_per_eV_per_atom": 0.2, "dimensions_of_bonding": 3, "is_polar": true, "nearest_neighbours_Å": {"Ag–Sb": 2.86, "Sb–Sb": 3.06, "Y–Sb": 3.19, "La–Sb": 3.24}, "neighbours": {"La": "8 Sb (4 at 3.24 and 4 at 3.40 Å) and 4 Ag at 3.65 Å", "Y": "8 Sb (4 at 3.19 and 4 at 3.28 Å) and 4 Ag at 3.52 Å [distorted cuboctahedron]", "Ag": "4 Sb at 2.86 Å, 4 Ag at 3.06 Å, 2 Y at 3.52 Å and 2 La at 3.65 Å", "Sb1": "4 Ag at 2.86 Å and 4 Y at 3.19 Å", "Sb2": "4 Ag at 2.86 Å and 4 La at 3.24 Å", "Sb3": "4 Sb at 3.06 Å, 2 Y at 3.28 Å and 2 La at 3.40 Å"}, "lowest_mixture_of_other_formulas": [{"formula": "LaAgSb2", "space_group": "P4/nmm", "share_of_atoms": 0.5, "formation_energy_eV_per_atom": -0.86, "structure_is_from": "the Materials Project"}, {"formula": "YAgSb2", "space_group": "P4/nmm", "share_of_atoms": 0.5, "formation_energy_eV_per_atom": -0.721, "structure_is_from": "the Materials Project"}], "energy_above_that_mixture_meV_per_atom": 5}, "structure": {"cell": {"a": 4.333, "c": 10.78}, "sites": [["La", "1a", 0, 0, 0], ["Y", "1b", 0.5, 0.5, 0.471], ["Ag", "2c", 0.5, 0, 0.7279], ["Sb", "1a", 0, 0, 0.5546], ["Sb", "1b", 0.5, 0.5, 0.9016], ["Sb", "2c", 0.5, 0, 0.2425]], "relaxed_in": "r²SCAN+rVV10", "before_relaxation": {"source": "a calculated one from the Open Quantum Materials Database", "space_group": "P4mm", "cell": {"a": 4.398, "c": 10.583}, "sites": [["La", "1a", 0, 0, 0], ["Y", "1b", 0.5, 0.5, 0.4766], ["Ag", "2c", 0.5, 0, 0.7308], ["Sb", "1a", 0, 0, 0.553], ["Sb", "1b", 0.5, 0.5, 0.9104], ["Sb", "2c", 0.5, 0, 0.2446]]}}, "notes_on_the_results": {"notes": ["The formation energy is relative to double hcp La, hcp Y (ferromagnetic in r²SCAN+rVV10, unlike the real metal; the moments lower that metal by about 40 meV per Y atom), fcc Ag and rhombohedral Sb.", "No lower state came from starting with parallel spins.", "Its electrons could fill whole bands, but these overlap the next by at least 0.79 eV."], "on_the_method": {"known_error": "On compounds with a large volume per atom in our tests, it missed measured formation enthalpies by 0.06 eV per atom and volumes by 1.7% on average. Its competing phases and elements may have used any of our builds. Put on one zero, their energies agreed within 0.13 meV per atom in nine of ten, but about one magnetic run in fifty ended in another state."}}, "run_times": {"relaxation_and_ground_state": ["The learned potential PET-MAD, first guess at the structure, which DFT may not use (8 atoms): 17 s on 4 vCPUs (AMD EPYC).", "r²SCAN+rVV10 single point, 5 runs (8 atoms): from 11 s (192 k-points, light settings) to 21 s (432 k-points) on 4 vCPUs (AMD EPYC), summing to 84 s.", "r²SCAN+rVV10 relaxation (8 atoms, 196 k-points, 6 steps): 11 s on 16 vCPUs (AMD EPYC).", "r²SCAN+rVV10 single point with band energies (8 atoms, 256 k-points, bands at 121 k-points): 12 s on 16 vCPUs (AMD EPYC).", "r²SCAN+rVV10 single point with density of states (8 atoms, 147 k-points, 1,176-point k-mesh for the density of states): 12 s on 16 vCPUs (AMD EPYC).", "r²SCAN+rVV10+SOC single point with density of states (8 atoms, 147 k-points, 1,176-point k-mesh for the density of states): 31 s on 16 vCPUs (AMD EPYC).", "Together these used 24 vCPU-minutes."]}}